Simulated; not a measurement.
{"material": "amorphous GeMgO₃ on 4H-SiC", "family": "amorphous insulators on GaN and silicon carbide", "design": {"channel": "4H-SiC", "host": "Ge", "guest": "Mg", "share": 0.5, "nitrogen": 0}, "what": "one cell of amorphous GeMgO₃", "formula": "Mg24Ge24O72", "method": "Quenched from the melt with the learned potential PET-MAD, which also gave the vibrations, and relaxed with its cell in r²SCAN (our DFT code). The gap with vibrations is from one snapshot, so its difference from the gap at rest is noisy. A gap is at Γ. It passes over one filled level for every 20 anions, and up to as many empty ones that are spread over fewer than ten atoms. The optical permittivity is from r²SCAN in VASP.", "check_against_measurements": {"summary": "Barriers for holes were compared with 18 photoemission values from three groups, mostly of simple oxides on GaN. A change of insulator within one group's values was 0.63 eV off, against 1.03 eV for predicting no change, but among the metal oxides alone it was hardly better than predicting no change. Barriers for electrons failed the same check (1.6 eV off, no better than no change), and oxynitrides, the interface's own dipole and the other properties are unchecked.", "properties": {"barrier for holes": {"bar": "missed, with an error in a change of 0.63 eV, where 0.5 was allowed and predicting no change gives 1.03", "least_change_taken_as_resolved": "0.65 eV"}}, "failed": {"barrier for electrons": "an error in a change of 1.63 eV, against a bar of 0.50 and 1.60 for predicting no change"}}, "known_limit": "Against 12 measured cases on GaN and SiC, ten of this method's conduction edges were within about 0.8 eV, as often high as low. MgO's was about 3 eV too low, and that of an oxide of Al and Ti 1.5 eV too high. So a change in the barrier for electrons between insulators was no better than predicting none.", "caveats": ["By our own rule, a cell is partly crystallised if its cations' strongest Bragg peak is over half a perfect crystal's. Glassy ones have 0.15 to 0.4 of it, and some lie between.", "The hybrid's gaps of these glasses can miss those of real films by about 2 eV either way. Silica's is 9.9 eV against a measured 8.9 (Afanas'ev and Stesmans, 2000), and MgO's barriers on GaN are 2.3 eV for holes and 0.1 for electrons, against a measured 1.2 and 2.8 (Supardan and colleagues, 2019)."], "quench_ps": 15.0, "partly_crystallised": false, "density_g_cm3": 3.749, "optical_permittivity_zz": 2.88, "gap_ev": {"r2scan": 3.047, "hse06": 4.199, "dielectric_dependent_pbe0": 5.934, "dielectric_dependent_pbe0_with_vibrations": 5.659}, "cations": {"Ge": {"anions_around": 4.042, "median_bond_angstrom": 1.756}, "Mg": {"anions_around": 4.833, "median_bond_angstrom": 2.037}}, "largest_force_left_ev_angstrom": 0.057, "structure_from_learned_potential": {"lattice_angstrom": [[11.55, 0.0, 0.0], [0.0, 11.55, 0.0], [0.0, 0.0, 11.55]], "sites_fractional": [["O", 0.8131, 0.0289, 0.9714], ["Ge", 0.1872, 0.0532, 0.3518], ["O", 0.3812, 0.503, 0.9787], ["O", 0.7703, 0.5543, 0.3346], ["Ge", 0.3868, 0.6182, 0.4526], ["O", 0.2279, 0.9505, 0.0709], ["Ge", 0.6485, 0.4775, 0.2925], ["Mg", 0.0466, 0.3419, 0.8051], ["O", 0.05, 0.423, 0.9616], ["Ge", 0.0423, 0.8263, 0.3122], ["O", 0.8743, 0.6479, 0.5799], ["O", 0.0758, 0.9757, 0.2866], ["O", 0.7141, 0.8182, 0.5663], ["Mg", 0.0965, 0.6621, 0.1072], ["O", 0.5021, 0.9607, 0.2249], ["O", 0.3879, 0.4122, 0.5604], ["O", 0.019, 0.8215, 0.142], ["O", 0.6413, 0.7507, 0.0685], ["Mg", 0.2198, 0.4131, 0.5705], ["Mg", 0.312, 0.8377, 0.9656], ["O", 0.2536, 0.8237, 0.6183], ["O", 0.8824, 0.2165, 0.6083], ["O", 0.4948, 0.8954, 0.6426], ["O", 0.456, 0.2098, 0.4066], ["O", 0.0439, 0.0812, 0.0571], ["Ge", 0.1115, 0.288, 0.3102], ["Mg", 0.3956, 0.3283, 0.9393], ["O", 0.2859, 0.5898, 0.7635], ["Ge", 0.1586, 0.4049, 0.0645], ["Ge", 0.9169, 0.1427, 0.9903], ["O", 0.6039, 0.0736, 0.8421], ["Mg", 0.5964, 0.2656, 0.4816], ["O", 0.7468, 0.234, 0.3977], ["Ge", 0.5606, 0.3105, 0.1276], ["Mg", 0.4017, 0.3616, 0.3658], ["O", 0.7989, 0.4666, 0.979], ["O", 0.5105, 0.5029, 0.7798], ["Ge", 0.0772, 0.9298, 0.0538], ["O", 0.5019, 0.9369, 0.993], ["Mg", 0.1836, 0.5564, 0.3417], ["O", 0.682, 0.8434, 0.8489], ["O", 0.1754, 0.7283, 0.9633], ["O", 0.7546, 0.0116, 0.2645], ["Mg", 0.7916, 0.36, 0.6769], ["O", 0.9154, 0.4433, 0.7624], ["Mg", 0.6549, 0.9815, 0.6056], ["O", 0.4453, 0.2275, 0.8046], ["Ge", 0.5554, 0.7229, 0.1929], ["O", 0.4084, 0.7362, 0.1565], ["Ge", 0.7327, 0.9917, 0.85], ["Mg", 0.8569, 0.785, 0.4803], ["O", 0.5996, 0.1461, 0.6157], ["O", 0.1634, 0.7309, 0.285], ["O", 0.1975, 0.1708, 0.251], ["O", 0.864, 0.416, 0.5199], ["Mg", 0.3217, 0.82, 0.2858], ["Ge", 0.5885, 0.2086, 0.7532], ["O", 0.9632, 0.1945, 0.8566], ["O", 0.3944, 0.1265, 0.0366], ["O", 0.799, 0.0007, 0.7172], ["O", 0.0869, 0.5073, 0.6221], ["O", 0.5068, 0.6147, 0.5559], ["Ge", 0.5734, 0.806, 0.9481], ["Mg", 0.7518, 0.7076, 0.6868], ["O", 0.1663, 0.2745, 0.6767], ["O", 0.6889, 0.3628, 0.1973], ["O", 0.3623, 0.5357, 0.327], ["Mg", 0.4319, 0.0687, 0.8745], ["Mg", 0.2236, 0.1334, 0.0805], ["O", 0.5774, 0.9693, 0.4474], ["Ge", 0.6338, 0.9451, 0.3104], ["Ge", 0.5089, 0.4729, 0.6243], ["Ge", 0.399, 0.5833, 0.8544], ["O", 0.1553, 0.1456, 0.4689], ["O", 0.6346, 0.7882, 0.3064], ["O", 0.566, 0.5706, 0.2004], ["O", 0.9502, 0.658, 0.9176], ["O", 0.4336, 0.3602, 0.1884], ["O", 0.3089, 0.9718, 0.3694], ["O", 0.2074, 0.527, 0.143], ["Ge", 0.9616, 0.5317, 0.5461], ["Mg", 0.3868, 0.5331, 0.1534], ["O", 0.6275, 0.3834, 0.6147], ["Ge", 0.8645, 0.542, 0.8666], ["Mg", 0.0935, 0.8785, 0.6121], ["O", 0.0093, 0.5512, 0.3945], ["O", 0.243, 0.2923, 0.01], ["O", 0.4508, 0.7299, 0.8955], ["Mg", 0.19, 0.6585, 0.651], ["O", 0.0185, 0.8462, 0.467], ["O", 0.5656, 0.4244, 0.4], ["O", 0.0665, 0.3444, 0.1756], ["O", 0.7023, 0.2917, 0.8045], ["O", 0.2463, 0.5999, 0.5035], ["O", 0.9588, 0.5601, 0.1571], ["O", 0.6045, 0.1598, 0.1397], ["O", 0.9738, 0.2452, 0.3577], ["Ge", 0.9057, 0.5997, 0.2889], ["Ge", 0.5029, 0.0501, 0.1057], ["Ge", 0.8733, 0.2691, 0.4688], ["Mg", 0.6545, 0.439, 0.8853], ["O", 0.9002, 0.7501, 0.3147], ["O", 0.3228, 0.0626, 0.6163], ["O", 0.8607, 0.2338, 0.0944], ["O", 0.0831, 0.0362, 0.6702], ["O", 0.1973, 0.3802, 0.3912], ["O", 0.3302, 0.9434, 0.8273], ["O", 0.061, 0.7516, 0.7206], ["Ge", 0.0575, 0.7549, 0.8689], ["Ge", 0.3512, 0.9173, 0.6794], ["O", 0.4211, 0.7572, 0.4067], ["O", 0.5576, 0.3453, 0.9848], ["Ge", 0.1851, 0.1358, 0.6203], ["Mg", 0.4303, 0.0625, 0.4669], ["Mg", 0.9345, 0.1019, 0.7156], ["Mg", 0.5525, 0.7963, 0.5081], ["Mg", 0.913, 0.4013, 0.0823], ["Mg", 0.7646, 0.1787, 0.2314], ["O", 0.7339, 0.5884, 0.8001], ["O", 0.024, 0.8983, 0.9125]]}, "structure_after_r2scan": {"lattice_angstrom": [[11.481, -0.059, 0.033], [-0.059, 11.534, -0.302], [0.033, -0.302, 11.645]], "sites_fractional": [["O", 0.8089, 0.0275, 0.9688], ["Ge", 0.1957, 0.0561, 0.357], ["O", 0.3808, 0.5039, 0.9763], ["O", 0.7707, 0.5568, 0.3407], ["Ge", 0.3895, 0.6179, 0.4532], ["O", 0.2256, 0.9532, 0.0696], ["Ge", 0.6484, 0.4798, 0.2926], ["Mg", 0.0459, 0.3385, 0.8127], ["O", 0.0471, 0.4188, 0.9691], ["Ge", 0.0448, 0.828, 0.3179], ["O", 0.8736, 0.65, 0.5793], ["O", 0.0803, 0.9766, 0.2953], ["O", 0.7135, 0.8175, 0.5685], ["Mg", 0.0974, 0.6601, 0.1051], ["O", 0.5064, 0.9597, 0.2231], ["O", 0.3885, 0.4095, 0.5591], ["O", 0.0226, 0.8198, 0.1479], ["O", 0.6389, 0.741, 0.0565], ["Mg", 0.2196, 0.4163, 0.5733], ["Mg", 0.3065, 0.8422, 0.9575], ["O", 0.2521, 0.8245, 0.6197], ["O", 0.8761, 0.213, 0.6031], ["O", 0.4944, 0.9031, 0.6378], ["O", 0.4564, 0.2077, 0.4017], ["O", 0.0385, 0.0813, 0.066], ["Ge", 0.1112, 0.2859, 0.3105], ["Mg", 0.3932, 0.3291, 0.9427], ["O", 0.2798, 0.5817, 0.7617], ["Ge", 0.1543, 0.4001, 0.0705], ["Ge", 0.9175, 0.1392, 0.9906], ["O", 0.6026, 0.0722, 0.8334], ["Mg", 0.5955, 0.2705, 0.4764], ["O", 0.7458, 0.2355, 0.3935], ["Ge", 0.5642, 0.3093, 0.123], ["Mg", 0.4003, 0.358, 0.3614], ["O", 0.7921, 0.4721, 0.976], ["O", 0.5081, 0.504, 0.778], ["Ge", 0.0736, 0.9301, 0.0628], ["O", 0.5073, 0.9375, 0.9906], ["Mg", 0.1844, 0.556, 0.3427], ["O", 0.68, 0.8404, 0.8427], ["O", 0.1758, 0.7262, 0.9613], ["O", 0.758, 0.0142, 0.256], ["Mg", 0.7894, 0.3641, 0.6741], ["O", 0.9179, 0.4377, 0.7661], ["Mg", 0.6569, 0.985, 0.6038], ["O", 0.4404, 0.2228, 0.8085], ["Ge", 0.5601, 0.7191, 0.1857], ["O", 0.4109, 0.728, 0.1602], ["Ge", 0.7304, 0.9901, 0.846], ["Mg", 0.8574, 0.7845, 0.4842], ["O", 0.5899, 0.1476, 0.6095], ["O", 0.1648, 0.7309, 0.2902], ["O", 0.2018, 0.1685, 0.2555], ["O", 0.8679, 0.4132, 0.5204], ["Mg", 0.3262, 0.8157, 0.2921], ["Ge", 0.5821, 0.2059, 0.7509], ["O", 0.9637, 0.1898, 0.8595], ["O", 0.3964, 0.1238, 0.0435], ["O", 0.7987, 0.0007, 0.7152], ["O", 0.0853, 0.5134, 0.6179], ["O", 0.5063, 0.6166, 0.5593], ["Ge", 0.5725, 0.8033, 0.9435], ["Mg", 0.7478, 0.7073, 0.6862], ["O", 0.1651, 0.2804, 0.6834], ["O", 0.6931, 0.365, 0.1947], ["O", 0.3632, 0.5328, 0.3264], ["Mg", 0.434, 0.0688, 0.8805], ["Mg", 0.2257, 0.1325, 0.0842], ["O", 0.5861, 0.9692, 0.4448], ["Ge", 0.6393, 0.9464, 0.306], ["Ge", 0.5094, 0.4757, 0.6219], ["Ge", 0.3923, 0.5808, 0.8536], ["O", 0.1617, 0.1506, 0.4752], ["O", 0.6416, 0.7899, 0.2958], ["O", 0.5715, 0.568, 0.1975], ["O", 0.9512, 0.6553, 0.9217], ["O", 0.4354, 0.3583, 0.1843], ["O", 0.3155, 0.9725, 0.374], ["O", 0.2069, 0.5266, 0.1454], ["Ge", 0.9619, 0.5342, 0.5416], ["Mg", 0.3876, 0.5331, 0.1539], ["O", 0.6313, 0.3913, 0.6067], ["Ge", 0.8614, 0.542, 0.8656], ["Mg", 0.092, 0.879, 0.6186], ["O", 0.0088, 0.552, 0.3922], ["O", 0.2415, 0.2883, 0.0134], ["O", 0.4445, 0.7302, 0.8926], ["Mg", 0.1909, 0.6605, 0.6529], ["O", 0.0184, 0.8499, 0.4722], ["O", 0.5637, 0.4265, 0.3961], ["O", 0.0656, 0.3414, 0.181], ["O", 0.6959, 0.2955, 0.7956], ["O", 0.2491, 0.6004, 0.5051], ["O", 0.9571, 0.5585, 0.1571], ["O", 0.6087, 0.1602, 0.1359], ["O", 0.9761, 0.2358, 0.3581], ["Ge", 0.9059, 0.6001, 0.2899], ["Ge", 0.5046, 0.0485, 0.1091], ["Ge", 0.8733, 0.2649, 0.4668], ["Mg", 0.6481, 0.4417, 0.8837], ["O", 0.9011, 0.7511, 0.3177], ["O", 0.3231, 0.0661, 0.6205], ["O", 0.8581, 0.2365, 0.0911], ["O", 0.0824, 0.0412, 0.6713], ["O", 0.1963, 0.3815, 0.3931], ["O", 0.3299, 0.9458, 0.8266], ["O", 0.0606, 0.7538, 0.7252], ["Ge", 0.0555, 0.7531, 0.8722], ["Ge", 0.3506, 0.9228, 0.678], ["O", 0.4258, 0.7549, 0.4084], ["O", 0.5584, 0.3429, 0.983], ["Ge", 0.1861, 0.1399, 0.6247], ["Mg", 0.4398, 0.0673, 0.475], ["Mg", 0.9313, 0.1066, 0.711], ["Mg", 0.5554, 0.7988, 0.5069], ["Mg", 0.902, 0.4041, 0.0777], ["Mg", 0.7668, 0.1808, 0.2274], ["O", 0.7349, 0.5864, 0.7941], ["O", 0.02, 0.8953, 0.9222]]}, "run_times": ["r²SCAN and HSE06 on the channel's crystal in our DFT code (8 atoms): 8 s on 16 vCPUs (Intel Xeon).", "melt, quench and vibrations of the glass with PET-MAD, 6 runs (120 atoms): 2,277 to 2,876 s each on 4 vCPUs (AMD EPYC).", "r²SCAN relaxation of the glass in our DFT code, 6 runs (120 atoms): 166 to 656 s each on 16 vCPUs (AMD EPYC, Intel Xeon).", "levels of the glass in our DFT code, once with HSE06 and twice with dielectric-dependent PBE0, 6 runs (120 atoms): 335 to 704 s each on 16 vCPUs (AMD EPYC).", "melt and quench of the insulator on the channel with PET-MAD, 10 runs (290 atoms): 1,160 to 1,553 s each on 16 vCPUs (AMD EPYC).", "r²SCAN relaxation of the stack in our DFT code, 10 runs (386 atoms): 234 to 552 s each on 16 vCPUs (Intel Xeon)."]}